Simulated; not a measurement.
{"material": "amorphous Zn₅₁Al₂₈In₂₁ oxide", "family": "amorphous oxide semiconductors", "design": {"base": "Zn", "second": "In", "second_percent": 21, "third": "Al", "third_percent": 28, "fourth": null, "fourth_percent": 0}, "nominal_atomic_percent": {"Al": 12.47, "In": 9.35, "O": 55.46, "Zn": 22.72}, "method": "The learned potential PET-MAD-S 1.6 cooled 6 melts of about 101 atoms (starting temperature 3000 to 3500 K) at 65 to 77 K/ps, with its pressure corrected to DFT's, to 45% of their starting temperature, and then to 300 K in a few ps. r²SCAN+rVV10 then relaxed each glass's atoms and volume at 0 K. Springs kept the hot anions from pairing. So fast a quench leaves more disorder than a real glass has, and the composition may really crystallise or unmix. VASP then calculated the cells in r²SCAN+rVV10 at one k-point, without spin. A cell counts as relaxed if no force is over 0.15 eV/Å. A learned potential proposes how the ions follow a strain or a field, and directions in which it slides are pinned. That can leave one cell's modulus a fifth too high. The moduli are Voigt's averages, an upper bound. Neighbours are counted within 1.32 times the cation's usual distance to its three nearest anions, and their means are over the cations. The mean bond length averages each kind of bond's median. The formation energy is from the elements' crystals and molecules, whose runs had their own cutoff and k-meshes, with no correction. The electrons' responses are plain r²SCAN's. ε∞ is from our DFT code, by perturbation theory on a 3×3×3 mesh, with the cells as VASP had relaxed them. The ions' part of κ is VASP's, with Born charges from a finite field at one k-point. The spectrum is VASP's, of independent electrons on a 3×3×3 mesh, with the empty bands raised by HSE06's shift. Tauc's line is fitted where α is 30,000 to 200,000 per cm, and no gap is given where it ends well below the cells' lowest transitions. The index is at 633 nm, from our DFT code's ε∞, with that spectrum's dispersion.", "check_against_measurements": {"summary": "Against measurements on dense films and bulk glasses of oxides and oxynitrides, this method's mean error, and its root-mean-square error in a change, were: density 1% low and 5% (45 cases); Young's modulus 18% low and 21% (29 cases); index 1% high and 3% (34 cases); dielectric constant κ 3% low and 37% (76 cases); Tauc gap 13% low and 23% (31 cases, and 1 with no value). Over amorphous materials of all sorts, they were 1% high and 2% for 50 bond lengths, and 1% high and 13% for 53 coordination numbers. No formation energy or thermal conductivity was compared. Those cases had ε∞ from VASP's finite field at one k-point, so the index and κ with our DFT code's ε∞ haven't been compared with measurements.", "properties": {"density": {"bar": "met", "least_change_taken_as_resolved": "12%"}, "Young's modulus": {"bar": "missed, with an error in a change of 21% (23% among films), against a bar of 11% and 64% for predicting no change", "least_change_taken_as_resolved": "26%"}, "refractive index": {"bar": "missed, with an error in a change of 4.1% among films, against a bar of 3.5% and 19% for predicting no change", "least_change_taken_as_resolved": "7%"}, "dielectric constant κ": {"bar": "missed, with an error in a change of 37% (45% among films), against a bar of 15% and 90% for predicting no change", "least_change_taken_as_resolved": "57%"}, "mean bond length": {"bar": "missed, with an error in a change of 2.7% among films, against a bar of 2% and 22% for predicting no change", "least_change_taken_as_resolved": "4%"}, "mean coordination number": {"bar": "missed, with an error in a change of 13% (15% among films), against a bar of 10% and 69% for predicting no change", "least_change_taken_as_resolved": "17%"}}}, "density_g_per_cm3": {"mean": 5.213, "standard_error": 0.056, "cells": 6}, "youngs_modulus_gpa": {"mean": 105.204, "standard_error": 3.863, "cells": 6}, "refractive_index": {"mean": 1.984, "standard_error": 0.011, "cells": 4}, "static_dielectric_constant": {"mean": 12.706, "standard_error": 0.626, "cells": 4}, "mean_coordination": {"mean": 4.546, "standard_error": 0.049, "cells": 6}, "mean_bond_length_angstrom": {"mean": 1.977, "standard_error": 0.004, "cells": 6}, "formation_energy_ev_per_atom": {"mean": -2.107, "standard_error": 0.011, "cells": 6}, "reuss_lower_bound_on_youngs_modulus_gpa": 96.708, "neighbours": {"Al": {"O": {"number": 4.333, "median_distance_angstrom": 1.779}}, "In": {"O": {"number": 5.351, "median_distance_angstrom": 2.143}}, "O": {"Al": {"number": 0.97, "median_distance_angstrom": 1.779}, "In": {"number": 0.91, "median_distance_angstrom": 2.143}, "Zn": {"number": 1.77, "median_distance_angstrom": 2.001}}, "Zn": {"O": {"number": 4.328, "median_distance_angstrom": 2.001}}}, "notes_on_the_results": {"remarks": ["HSE06's highest filled and lowest empty levels at Γ, which may be a defect's, lie 2.78, 3.08, 2.68, 2.29 eV apart in the cells. It puts the six levels on each side of the gap 1.22 eV further apart, on average, than r²SCAN does.", "No Tauc gap is given, since the fitted line ends below the cells' lowest transitions.", "The cells' own indices are 1.962, 1.970, 2.003, 2.002, and those cells' mean density is 5.245 g/cm³."]}, "run_times": ["r²SCAN response to a field in our DFT code, 4 runs (101 atoms): 24 to 26 s each on one H100."]}